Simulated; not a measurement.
{"formula": "Co2(PO4)(OH)", "space_group": "Pnnm", "property": "infrared spectrum", "method": {"name": "r²SCAN+U (U = 2.3 eV on Co), from the harmonic vibrations at Γ and the Born charges, with those charges from Berry phases, and with the electronic permittivity in HSE06", "program": "dft", "known_error": "In our tests of r²SCAN on 200 measured infrared and Raman lines of 41 crystals, half of the frequencies were within 1.6% and nine in ten within 7%, soft ones worst, but no intensity was compared with a measurement; none of those tests was on a magnet."}, "notes": ["In our tests HSE06's electronic permittivity was 5% below the measured one in MnO, and 7 to 25% below PBEsol+U's in four oxides.", "By symmetry, the optical modes are 16Ag + 16B1g + 11B2g + 11B3g, seen in Raman spectra alone; 9B1u + 16B2u + 16B3u, seen in infrared spectra alone; and 10Au, seen in neither.", "Only a few kinds of bond are examined in naming a mode's motion, so it may also stretch others.", "The lines are at their harmonic, transverse frequencies. Stability away from Γ wasn't calculated. Intensities are areas, averaged over directions and for a mole of the formula as it's written. A relative one has the largest as 100, and is null where symmetry forbids the line. Brackets give the direction of the field that is absorbed. Only the main shares of the kinetic energy are given.", "Harmonic stretches of bonds to H lie several per cent above the real ones.", "The remaining notes are on the crystal's structure and ground state.", "In our tests on oxides, the gap in r²SCAN with a U missed measured ones by 0.5 eV on average, and was about as often too wide as too narrow.", "r²SCAN+U can choose the wrong magnetic order, or give one to a crystal that really has none."], "caution": "Some of these results are doubtful; see the notes after them.", "structure": {"cell": {"a": 8.111, "b": 8.336, "c": 5.983}, "sites": [["Co", "4e", 0, 0, 0.2458], ["Co", "4g", 0.1398, 0.3712, 0], ["H", "4g", 0.2263, 0.0833, 0], ["P", "4g", 0.2472, 0.7418, 0], ["O", "4g", 0.1088, 0.6139, 0], ["O", "4g", 0.1154, 0.1251, 0], ["O", "4g", 0.4119, 0.6479, 0], ["O", "8h", 0.2312, 0.849, 0.2091]], "relaxed_in": "r²SCAN+U (U = 2.3 eV on Co)", "starting_structure": "a calculated one from the Materials Project"}, "values": {"infrared_active_lines": 41, "strongest_line_cm-1": 997, "its_intensity_km_per_mol": 1095, "total_intensity_km_per_mol": 5273, "highest_polar_longitudinal_frequency_cm-1": 3766, "lines": [{"frequency_cm-1": 74, "symmetry": "B3g", "relative_intensity": null, "raman_active": true, "kinetic_energy": "O 67%, Co 21%"}, {"frequency_cm-1": 76, "symmetry": "B1u (∥ c)", "relative_intensity": 0, "raman_active": false, "kinetic_energy": "O 84%, Co 15%", "motion": "turns PO₄ groups"}, {"frequency_cm-1": 97, "symmetry": "B3g", "relative_intensity": null, "raman_active": true, "kinetic_energy": "Co 90%"}, {"frequency_cm-1": 100, "symmetry": "B2g", "relative_intensity": null, "raman_active": true, "kinetic_energy": "Co 87%"}, {"frequency_cm-1": 102, "symmetry": "B2u (∥ b)", "relative_intensity": 0, "raman_active": false, "kinetic_energy": "Co 80%, O 19%"}, {"frequency_cm-1": 107, "symmetry": "Au", "relative_intensity": null, "raman_active": false, "kinetic_energy": "Co 59%, O 34%"}, {"frequency_cm-1": 114, "symmetry": "B2g", "relative_intensity": null, "raman_active": true, "kinetic_energy": "Co 56%, O 28%, P 16%"}, {"frequency_cm-1": 122, "symmetry": "B3u (∥ a)", "relative_intensity": 0, "raman_active": false, "kinetic_energy": "Co 80%, O 19%"}, {"frequency_cm-1": 125, "symmetry": "B3g", "relative_intensity": null, "raman_active": true, "kinetic_energy": "Co 48%, O 46%"}, {"frequency_cm-1": 133, "symmetry": "B3u (∥ a)", "relative_intensity": 0, "raman_active": false, "kinetic_energy": "Co 47%, O 39%"}, {"frequency_cm-1": 135, "symmetry": "Ag", "relative_intensity": null, "raman_active": true, "kinetic_energy": "O 44%, Co 37%, P 19%", "motion": "shifts PO₄ groups"}, {"frequency_cm-1": 139, "symmetry": "B2g", "relative_intensity": null, "raman_active": true, "kinetic_energy": "O 74%, Co 25%", "motion": "turns PO₄ groups"}, {"frequency_cm-1": 143, "symmetry": "Au", "relative_intensity": null, "raman_active": false, "kinetic_energy": "Co 72%, O 24%"}, {"frequency_cm-1": 151, "symmetry": "B2u (∥ b)", "relative_intensity": 1, "raman_active": false, "kinetic_energy": "Co 65%, O 33%"}, {"frequency_cm-1": 162, "symmetry": "B2g", "relative_intensity": null, "raman_active": true, "kinetic_energy": "Co 66%, O 31%"}, {"frequency_cm-1": 162, "symmetry": "Ag", "relative_intensity": null, "raman_active": true, "kinetic_energy": "Co 63%, O 29%"}, {"frequency_cm-1": 166, "symmetry": "B3u (∥ a)", "relative_intensity": 0, "raman_active": false, "kinetic_energy": "Co 63%, O 29%"}, {"frequency_cm-1": 168, "symmetry": "B1g", "relative_intensity": null, "raman_active": true, "kinetic_energy": "Co 67%, O 29%"}, {"frequency_cm-1": 169, "symmetry": "B3g", "relative_intensity": null, "raman_active": true, "kinetic_energy": "Co 75%, O 22%"}, {"frequency_cm-1": 174, "symmetry": "Au", "relative_intensity": null, "raman_active": false, "kinetic_energy": "O 89%", "motion": "turns PO₄ groups"}, {"frequency_cm-1": 174, "symmetry": "B2u (∥ b)", "relative_intensity": 1, "raman_active": false, "kinetic_energy": "O 39%, Co 39%, P 22%", "motion": "shifts PO₄ groups"}, {"frequency_cm-1": 176, "symmetry": "B1u (∥ c)", "relative_intensity": 0, "raman_active": false, "kinetic_energy": "Co 67%, O 30%"}, {"frequency_cm-1": 201, "symmetry": "B1g", "relative_intensity": null, "raman_active": true, "kinetic_energy": "Co 44%, O 41%"}, {"frequency_cm-1": 206, "symmetry": "Ag", "relative_intensity": null, "raman_active": true, "kinetic_energy": "O 54%, Co 33%"}, {"frequency_cm-1": 225, "symmetry": "B2u (∥ b)", "relative_intensity": 4, "raman_active": false, "kinetic_energy": "O 58%, Co 37%", "motion": "stretches Co–O"}, {"frequency_cm-1": 230, "symmetry": "B1g", "relative_intensity": null, "raman_active": true, "kinetic_energy": "O 48%, Co 41%"}, {"frequency_cm-1": 230, "symmetry": "B2g", "relative_intensity": null, "raman_active": true, "kinetic_energy": "O 50%, Co 39%"}, {"frequency_cm-1": 236, "symmetry": "B3g", "relative_intensity": null, "raman_active": true, "kinetic_energy": "O 50%, Co 41%"}, {"frequency_cm-1": 241, "symmetry": "B3u (∥ a)", "relative_intensity": 15, "raman_active": false, "kinetic_energy": "Co 54%, O 35%"}, {"frequency_cm-1": 245, "symmetry": "Au", "relative_intensity": null, "raman_active": false, "kinetic_energy": "O 54%, Co 32%"}, {"frequency_cm-1": 247, "symmetry": "B2u (∥ b)", "relative_intensity": 8, "raman_active": false, "kinetic_energy": "Co 49%, O 45%"}, {"frequency_cm-1": 248, "symmetry": "B1u (∥ c)", "relative_intensity": 15, "raman_active": false, "kinetic_energy": "O 58%, Co 30%"}, {"frequency_cm-1": 249, "symmetry": "B1g", "relative_intensity": null, "raman_active": true, "kinetic_energy": "Co 56%, O 36%"}, {"frequency_cm-1": 258, "symmetry": "Ag", "relative_intensity": null, "raman_active": true, "kinetic_energy": "Co 60%, O 35%"}, {"frequency_cm-1": 268, "symmetry": "Ag", "relative_intensity": null, "raman_active": true, "kinetic_energy": "O 71%, Co 22%", "motion": "turns PO₄ groups"}, {"frequency_cm-1": 276, "symmetry": "B3u (∥ a)", "relative_intensity": 2, "raman_active": false, "kinetic_energy": "O 47%, Co 46%", "motion": "stretches Co–O"}, {"frequency_cm-1": 277, "symmetry": "B1g", "relative_intensity": null, "raman_active": true, "kinetic_energy": "O 63%, P 22%, Co 15%", "motion": "shifts PO₄ groups"}, {"frequency_cm-1": 279, "symmetry": "Ag", "relative_intensity": null, "raman_active": true, "kinetic_energy": "O 47%, Co 42%"}, {"frequency_cm-1": 299, "symmetry": "B2u (∥ b)", "relative_intensity": 15, "raman_active": false, "kinetic_energy": "O 58%, Co 30%"}, {"frequency_cm-1": 300, "symmetry": "B1g", "relative_intensity": null, "raman_active": true, "kinetic_energy": "O 54%, Co 37%"}, {"frequency_cm-1": 302, "symmetry": "B3u (∥ a)", "relative_intensity": 1, "raman_active": false, "kinetic_energy": "O 76%, Co 15%"}, {"frequency_cm-1": 320, "symmetry": "B2g", "relative_intensity": null, "raman_active": true, "kinetic_energy": "O 93%", "motion": "turns PO₄ groups"}, {"frequency_cm-1": 323, "symmetry": "B1u (∥ c)", "relative_intensity": 8, "raman_active": false, "kinetic_energy": "O 87%", "motion": "turns PO₄ groups"}, {"frequency_cm-1": 328, "symmetry": "B3g", "relative_intensity": null, "raman_active": true, "kinetic_energy": "O 93%", "motion": "turns PO₄ groups"}, {"frequency_cm-1": 360, "symmetry": "Au", "relative_intensity": null, "raman_active": false, "kinetic_energy": "O 83%, Co 16%", "motion": "turns PO₄ groups"}, {"frequency_cm-1": 365, "symmetry": "Ag", "relative_intensity": null, "raman_active": true, "kinetic_energy": "O 72%, Co 24%", "motion": "shifts OH groups"}, {"frequency_cm-1": 365, "symmetry": "B1g", "relative_intensity": null, "raman_active": true, "kinetic_energy": "O 65%, Co 26%", "motion": "shifts OH groups"}, {"frequency_cm-1": 369, "symmetry": "B3u (∥ a)", "relative_intensity": 8, "raman_active": false, "kinetic_energy": "O 73%, Co 19%", "motion": "shifts OH groups"}, {"frequency_cm-1": 371, "symmetry": "B3g", "relative_intensity": null, "raman_active": true, "kinetic_energy": "O 87%", "motion": "shifts OH groups"}, {"frequency_cm-1": 386, "symmetry": "B2g", "relative_intensity": null, "raman_active": true, "kinetic_energy": "O 83%", "motion": "stretches Co–O"}, {"frequency_cm-1": 395, "symmetry": "B2u (∥ b)", "relative_intensity": 0, "raman_active": false, "kinetic_energy": "O 71%, Co 21%", "motion": "shifts OH groups"}, {"frequency_cm-1": 399, "symmetry": "B1u (∥ c)", "relative_intensity": 12, "raman_active": false, "kinetic_energy": "O 73%, Co 20%", "motion": "stretches Co–O"}, {"frequency_cm-1": 423, "symmetry": "Au", "relative_intensity": null, "raman_active": false, "kinetic_energy": "O 88%", "motion": "bends PO₄ groups"}, {"frequency_cm-1": 427, "symmetry": "Au", "relative_intensity": null, "raman_active": false, "kinetic_energy": "O 83%", "motion": "shifts OH groups"}, {"frequency_cm-1": 442, "symmetry": "B3g", "relative_intensity": null, "raman_active": true, "kinetic_energy": "O 83%", "motion": "bends PO₄ groups"}, {"frequency_cm-1": 447, "symmetry": "B2g", "relative_intensity": null, "raman_active": true, "kinetic_energy": "O 86%", "motion": "bends PO₄ groups"}, {"frequency_cm-1": 449, "symmetry": "B2u (∥ b)", "relative_intensity": 8, "raman_active": false, "kinetic_energy": "O 84%", "motion": "shifts OH groups"}, {"frequency_cm-1": 455, "symmetry": "B3u (∥ a)", "relative_intensity": 2, "raman_active": false, "kinetic_energy": "O 83%", "motion": "shifts OH groups"}, {"frequency_cm-1": 462, "symmetry": "Ag", "relative_intensity": null, "raman_active": true, "kinetic_energy": "O 90%", "motion": "bends PO₄ groups"}, {"frequency_cm-1": 470, "symmetry": "B1u (∥ c)", "relative_intensity": 0, "raman_active": false, "kinetic_energy": "O 86%", "motion": "bends PO₄ groups"}, {"frequency_cm-1": 495, "symmetry": "B1g", "relative_intensity": null, "raman_active": true, "kinetic_energy": "O 95%", "motion": "bends PO₄ groups"}, {"frequency_cm-1": 499, "symmetry": "B2u (∥ b)", "relative_intensity": 3, "raman_active": false, "kinetic_energy": "O 85%", "motion": "bends PO₄ groups"}, {"frequency_cm-1": 521, "symmetry": "B1g", "relative_intensity": null, "raman_active": true, "kinetic_energy": "O 87%", "motion": "shifts OH groups"}, {"frequency_cm-1": 529, "symmetry": "B3u (∥ a)", "relative_intensity": 2, "raman_active": false, "kinetic_energy": "O 85%", "motion": "bends PO₄ groups"}, {"frequency_cm-1": 542, "symmetry": "Ag", "relative_intensity": null, "raman_active": true, "kinetic_energy": "O 88%", "motion": "shifts OH groups"}, {"frequency_cm-1": 549, "symmetry": "B2g", "relative_intensity": null, "raman_active": true, "kinetic_energy": "O 77%, P 18%", "motion": "bends PO₄ groups"}, {"frequency_cm-1": 554, "symmetry": "B3u (∥ a)", "relative_intensity": 1, "raman_active": false, "kinetic_energy": "O 73%, P 23%", "motion": "bends PO₄ groups"}, {"frequency_cm-1": 556, "symmetry": "B2u (∥ b)", "relative_intensity": 10, "raman_active": false, "kinetic_energy": "O 68%, P 29%", "motion": "bends PO₄ groups"}, {"frequency_cm-1": 559, "symmetry": "Au", "relative_intensity": null, "raman_active": false, "kinetic_energy": "O 78%, P 17%", "motion": "bends PO₄ groups"}, {"frequency_cm-1": 559, "symmetry": "Ag", "relative_intensity": null, "raman_active": true, "kinetic_energy": "O 62%, P 36%", "motion": "bends PO₄ groups"}, {"frequency_cm-1": 560, "symmetry": "B1u (∥ c)", "relative_intensity": 16, "raman_active": false, "kinetic_energy": "O 80%, P 17%", "motion": "bends PO₄ groups"}, {"frequency_cm-1": 561, "symmetry": "B3g", "relative_intensity": null, "raman_active": true, "kinetic_energy": "O 77%, P 18%", "motion": "bends PO₄ groups"}, {"frequency_cm-1": 572, "symmetry": "B1g", "relative_intensity": null, "raman_active": true, "kinetic_energy": "O 69%, P 29%", "motion": "bends PO₄ groups"}, {"frequency_cm-1": 621, "symmetry": "Ag", "relative_intensity": null, "raman_active": true, "kinetic_energy": "O 73%, P 23%", "motion": "bends PO₄ groups"}, {"frequency_cm-1": 623, "symmetry": "B3u (∥ a)", "relative_intensity": 10, "raman_active": false, "kinetic_energy": "O 78%, P 18%", "motion": "bends PO₄ groups"}, {"frequency_cm-1": 633, "symmetry": "B1g", "relative_intensity": null, "raman_active": true, "kinetic_energy": "O 83%, P 16%", "motion": "bends PO₄ groups"}, {"frequency_cm-1": 636, "symmetry": "B2u (∥ b)", "relative_intensity": 13, "raman_active": false, "kinetic_energy": "O 78%, P 18%", "motion": "bends PO₄ groups"}, {"frequency_cm-1": 752, "symmetry": "B1u (∥ c)", "relative_intensity": 11, "raman_active": false, "kinetic_energy": "H 89%", "motion": "turns OH groups"}, {"frequency_cm-1": 753, "symmetry": "Au", "relative_intensity": null, "raman_active": false, "kinetic_energy": "H 85%", "motion": "turns OH groups"}, {"frequency_cm-1": 755, "symmetry": "B3g", "relative_intensity": null, "raman_active": true, "kinetic_energy": "H 89%", "motion": "turns OH groups"}, {"frequency_cm-1": 759, "symmetry": "B2g", "relative_intensity": null, "raman_active": true, "kinetic_energy": "H 84%", "motion": "turns OH groups"}, {"frequency_cm-1": 862, "symmetry": "Ag", "relative_intensity": null, "raman_active": true, "kinetic_energy": "H 91%", "motion": "turns OH groups"}, {"frequency_cm-1": 870, "symmetry": "B2u (∥ b)", "relative_intensity": 30, "raman_active": false, "kinetic_energy": "H 89%", "motion": "turns OH groups"}, {"frequency_cm-1": 873, "symmetry": "B1g", "relative_intensity": null, "raman_active": true, "kinetic_energy": "H 88%", "motion": "turns OH groups"}, {"frequency_cm-1": 883, "symmetry": "B3u (∥ a)", "relative_intensity": 0, "raman_active": false, "kinetic_energy": "H 75%, O 22%", "motion": "turns OH groups"}, {"frequency_cm-1": 945, "symmetry": "B2u (∥ b)", "relative_intensity": 0, "raman_active": false, "kinetic_energy": "O 92%", "motion": "stretches P–O"}, {"frequency_cm-1": 951, "symmetry": "B3u (∥ a)", "relative_intensity": 21, "raman_active": false, "kinetic_energy": "O 85%", "motion": "stretches P–O"}, {"frequency_cm-1": 956, "symmetry": "Ag", "relative_intensity": null, "raman_active": true, "kinetic_energy": "O 97%", "motion": "stretches P–O symmetrically"}, {"frequency_cm-1": 959, "symmetry": "B1g", "relative_intensity": null, "raman_active": true, "kinetic_energy": "O 97%", "motion": "stretches P–O symmetrically"}, {"frequency_cm-1": 966, "symmetry": "B3u (∥ a)", "relative_intensity": 66, "raman_active": false, "kinetic_energy": "O 66%, P 33%", "motion": "stretches P–O antisymmetrically"}, {"frequency_cm-1": 972, "symmetry": "B2u (∥ b)", "relative_intensity": 3, "raman_active": false, "kinetic_energy": "O 63%, P 35%", "motion": "stretches P–O antisymmetrically"}, {"frequency_cm-1": 997, "symmetry": "B3g", "relative_intensity": null, "raman_active": true, "kinetic_energy": "O 56%, P 43%", "motion": "stretches P–O antisymmetrically"}, {"frequency_cm-1": 997, "symmetry": "B1u (∥ c)", "relative_intensity": 100, "raman_active": false, "kinetic_energy": "O 57%, P 43%", "motion": "stretches P–O antisymmetrically"}, {"frequency_cm-1": 1008, "symmetry": "Ag", "relative_intensity": null, "raman_active": true, "kinetic_energy": "O 59%, P 40%", "motion": "stretches P–O antisymmetrically"}, {"frequency_cm-1": 1012, "symmetry": "B2g", "relative_intensity": null, "raman_active": true, "kinetic_energy": "O 52%, P 43%", "motion": "stretches P–O antisymmetrically"}, {"frequency_cm-1": 1013, "symmetry": "B2u (∥ b)", "relative_intensity": 82, "raman_active": false, "kinetic_energy": "O 57%, P 42%", "motion": "stretches P–O antisymmetrically"}, {"frequency_cm-1": 1013, "symmetry": "Au", "relative_intensity": null, "raman_active": false, "kinetic_energy": "O 54%, P 43%", "motion": "stretches P–O antisymmetrically"}, {"frequency_cm-1": 1029, "symmetry": "B3u (∥ a)", "relative_intensity": 0, "raman_active": false, "kinetic_energy": "O 51%, P 40%", "motion": "stretches P–O antisymmetrically"}, {"frequency_cm-1": 1037, "symmetry": "Ag", "relative_intensity": null, "raman_active": true, "kinetic_energy": "O 65%, P 35%", "motion": "stretches P–O antisymmetrically"}, {"frequency_cm-1": 1055, "symmetry": "B1g", "relative_intensity": null, "raman_active": true, "kinetic_energy": "O 61%, P 38%", "motion": "stretches P–O antisymmetrically"}, {"frequency_cm-1": 1116, "symmetry": "B1g", "relative_intensity": null, "raman_active": true, "kinetic_energy": "O 58%, P 40%", "motion": "stretches P–O antisymmetrically"}, {"frequency_cm-1": 3763, "symmetry": "B2u (∥ b)", "relative_intensity": 3, "raman_active": false, "kinetic_energy": "H 94%", "motion": "stretches O–H"}, {"frequency_cm-1": 3764, "symmetry": "B3u (∥ a)", "relative_intensity": 6, "raman_active": false, "kinetic_energy": "H 94%", "motion": "stretches O–H"}, {"frequency_cm-1": 3765, "symmetry": "Ag", "relative_intensity": null, "raman_active": true, "kinetic_energy": "H 94%", "motion": "stretches O–H"}, {"frequency_cm-1": 3766, "symmetry": "B1g", "relative_intensity": null, "raman_active": true, "kinetic_energy": "H 94%", "motion": "stretches O–H"}]}, "ground_state": {"method": "r²SCAN+U", "program": "dft", "energy_above_hull_meV_per_atom": 0, "magnetic_order": "antiferromagnetic"}, "notes_on_the_results": {"notes": ["The second strongest line, at 1013 cm⁻¹, is 82% as strong as the strongest, so a small error could make them change places.", "The Born charges, as means over directions and each element's atoms, are 2.21 for Co, 0.38 for H, 3.68 for P and −1.69 for O. A line's dipole needn't follow from the mean Born charges, since their principal values run from −2.76 to −0.87 for O."]}, "run_times": {"this_property": ["r²SCAN+U finite-difference Γ-point phonons with their ground state (36 atoms, 24 k-points, spin-polarised): 31 min on 16 vCPUs (Intel Xeon).", "r²SCAN+U single point with Berry-phase polarisation, 34 runs (36 atoms, 36 k-points, spin-polarised): 16 to 57 s each on 16 vCPUs, summing to 23 min.", "HSE06 single point (36 atoms, 8 k-points, spin-polarised): 5.1 min on 16 vCPUs (AMD EPYC).", "HSE06 DFPT permittivity and Born charges with their ground state (36 atoms, 8 k-points, further k-points of its own for the field's response, spin-polarised): 15 min on 32 vCPUs (Intel Xeon).", "Together these used 23 vCPU-hours."]}}